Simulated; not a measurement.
{"material": "amorphous SiO₂/largely crystalline HfO₂ with an oxide layer of 75% Y and 25% Eu", "family": "dipole layers between amorphous silica and largely crystalline hafnia", "design": {"dopant": "Y", "codopant": "Eu", "share": 25}, "added_cations_1e14_per_cm2": {"Eu": 1.81, "Y": 5.44}, "method": "Learned potentials made this structure. NEP89 quenched the two films, and PET-MAD relaxed them, and then, with every mass set to 25 u, melted the middle of the stack at 5000 K, held it at 3200 K for 4.5 ps, cooled it to 1400 K in 9 ps and then to 100 K, and relaxed it. r²SCAN in VASP at 420 eV (PAW, Γ point, dipole correction) then relaxed it for up to 12 steps, towards 0.12 eV/Å. Atoms tagged 0 stayed where the potentials put them, and those tagged 2 moved as one body. A threshold shift is the vacuum step of a blank, which is the same stack with a layer of HfO₂, less this stack's. The learned potential is poor for open 4f shells, so it melted Y in place of Eu, and only the DFT relaxation tells the two apart. There Eu is trivalent, with its 4f electrons held in the core, so their levels are left out of the gap. Our DFT code has no PAW file of Eu, Gd or Yb with 4f in the core, so VASP calculated these cells. The undoped ones are our DFT code's.", "check_against_measurements": "This method missed its check: for six elements, differences between mean shifts were 0.32 V off, where 0.25 was allowed and predicting no change gives 0.44. That supports a large change's direction, and not its size. The other quantities are unchecked. No measured shift was compared for Eu. Measured with Y alone, in other stacks: −0.14 V for 0.1 nm of its oxide, and −0.22 V for 0.7 nm (Zheng et al., IEEE Transactions on Electron Devices, 2022).", "limits": "There is no silicon channel, gate metal or fixed charge, and the layer was put at the interface by hand. The potentials have no explicit long-range electrostatics. PET-MAD's energies favour large dipoles more than r²SCAN's do, so it probably exaggerates differences between layers. The slab's free faces can set its gap. The melt's height is fixed by an assumed volume for each oxide, which the added thickness mostly repeats.", "note": "This is one small glass. Its step scatters from glass to glass by 0.6 to 1.2 V, depending on the layer, so only the mean of many is a prediction. A state's shares are of its weight inside VASP's PAW spheres, and another division would give other shares.", "zero_of_the_shifts": "The blank only adds HfO₂ to HfO₂, which should shift nothing, yet its vacuum step lies 0.26 ± 0.05 V from that of the stack with no layer, for an unknown cause. So the zero of these shifts is unsure by about that much, and those from the blank were mostly more negative than the measured ones.", "threshold_shift_of_all_cells_V": {"mean": -0.601, "standard_error": 0.073, "cells": 128, "mean_from_the_stack_with_no_layer": -0.336}, "r2SCAN": {"vacuum_step_hafnia_less_silica_eV": -1.581, "slab_gap_eV": 4.015, "highest_filled_state_shares": {"O": 0.93, "Si": 0.0, "Hf": 0.03, "Y": 0.02, "Eu": 0.01}, "lowest_empty_state_shares": {"O": 0.13, "Si": 0.0, "Hf": 0.87, "Y": 0.0, "Eu": 0.0}, "threshold_shift_V": 0.081, "largest_force_left_eV_per_angstrom": 0.069, "dopants": {"Eu": {"effective_coordination_number": 4.92, "oxygen_bond_angstrom": 2.268, "share_of_its_oxygens_on_Si": 0.62, "share_of_its_oxygens_on_Hf": 0.5}, "Y": {"effective_coordination_number": 6.08, "oxygen_bond_angstrom": 2.289, "share_of_its_oxygens_on_Si": 0.37, "share_of_its_oxygens_on_Hf": 0.7}}, "Si_O_Si_bridges": 42, "oxygens_on_one_Si": 12, "O_O_bonds": 0}, "structure_from_the_learned_potentials": {"cell_angstrom": [10.5, 10.5, 29.0], "elements": "O Si O O O O Si O O O Si O O O Si O O Si O Si O Si O O O Si O Si Si O Si Si O O O O Si O O O O O Si O O O O O Si Si Si Si O O O O O O O O Si O O Si Si Si O O Si O Si O O Hf O Hf Hf Hf Hf O Hf O Hf Hf O O Hf O Hf O Hf O Hf O O Hf O O O Hf O Hf O O O O O O O O O O Hf O O O O O O O O O O O Hf Hf Hf O Hf O O Hf O O O O Hf O Hf O Hf O O O Y O O Y O O Eu Y O O O Eu Y O Y O O O O Y", "tags": "01010000100110100100010101110100001000111101111011010101101111101001001111221122122112121211222211111221222112212122211112221221111212111222212111111111111111111111", "positions_angstrom": [[2.121, 7.28, 5.161], [6.471, 8.568, 9.928], [10.264, 1.556, 7.896], [6.339, 1.66, 14.358], [2.691, 8.242, 7.65], [8.355, 8.876, 6.716], [4.831, 10.38, 6.045], [0.05, 10.174, 5.935], [6.247, 9.514, 13.445], [6.27, 8.581, 8.284], [0.687, 0.964, 6.672], [3.177, 8.881, 11.743], [1.438, 2.586, 9.857], [10.127, 7.461, 5.532], [0.852, 7.118, 11.164], [0.096, 8.623, 7.948], [5.405, 4.219, 6.311], [5.486, 5.844, 10.084], [1.073, 3.748, 7.501], [0.381, 2.865, 8.655], [3.674, 9.359, 5.466], [6.982, 4.141, 12.03], [3.021, 3.514, 5.638], [10.39, 5.968, 10.604], [0.8, 4.905, 5.177], [4.266, 7.057, 14.835], [1.074, 2.899, 14.696], [7.737, 1.729, 13.484], [0.868, 6.426, 5.745], [6.185, 4.382, 13.403], [1.425, 3.586, 5.926], [3.498, 0.993, 8.267], [4.831, 1.484, 5.571], [4.603, 10.494, 7.637], [7.577, 9.223, 10.967], [6.742, 6.724, 6.554], [9.913, 8.779, 6.486], [4.023, 2.496, 7.87], [3.31, 0.55, 9.815], [2.662, 3.48, 12.127], [8.416, 0.314, 12.964], [7.988, 4.264, 16.065], [6.857, 8.356, 6.798], [4.147, 6.514, 10.669], [4.518, 6.993, 13.21], [9.683, 3.709, 9.433], [8.328, 4.843, 11.56], [1.055, 6.288, 7.364], [3.551, 7.308, 11.941], [9.74, 4.527, 10.845], [1.317, 7.613, 8.254], [10.061, 7.899, 13.466], [0.813, 2.128, 5.523], [7.453, 10.382, 16.227], [2.126, 0.716, 7.415], [4.328, 0.734, 12.18], [7.258, 2.515, 12.106], [6.137, 9.443, 5.802], [6.623, 6.978, 10.287], [1.587, 7.587, 9.817], [3.964, 10.172, 11.056], [0.134, 8.311, 11.953], [9.046, 1.451, 18.937], [5.452, 5.758, 6.924], [7.614, 9.383, 12.61], [3.242, 7.932, 6.133], [4.287, 6.706, 6.318], [5.163, 9.351, 10.371], [4.372, 2.923, 6.326], [5.309, 5.519, 8.531], [1.407, 2.661, 11.506], [0.272, 8.919, 14.533], [5.063, 6.01, 15.784], [9.866, 3.432, 15.997], [2.514, 3.355, 21.818], [4.264, 4.77, 22.304], [5.769, 10.268, 15.273], [0.657, 0.64, 18.443], [4.263, 10.017, 22.317], [6.018, 5.882, 22.023], [5.802, 8.374, 19.722], [9.512, 3.352, 21.822], [0.763, 4.767, 22.304], [4.313, 0.604, 18.459], [0.774, 4.509, 20.167], [2.513, 0.63, 22.021], [9.7, 8.392, 19.68], [4.262, 8.643, 23.789], [2.455, 8.45, 19.594], [7.76, 3.394, 23.776], [7.725, 0.077, 18.183], [2.66, 6.779, 14.955], [9.514, 2.101, 23.406], [2.513, 8.604, 21.834], [4.26, 3.398, 23.774], [0.765, 10.015, 22.317], [9.711, 9.645, 18.069], [7.756, 4.174, 20.026], [4.296, 4.546, 20.154], [9.667, 3.148, 19.781], [2.585, 4.511, 18.087], [7.766, 4.767, 22.307], [0.763, 6.202, 23.834], [7.748, 9.384, 19.983], [4.264, 0.958, 23.834], [6.011, 3.357, 21.82], [6.011, 8.605, 21.834], [0.887, 2.013, 19.878], [4.192, 2.035, 19.902], [0.764, 0.957, 23.835], [0.766, 3.396, 23.774], [3.847, 3.185, 14.88], [2.514, 7.348, 23.413], [9.261, 6.877, 18.483], [7.769, 6.201, 23.837], [9.513, 0.624, 22.026], [6.016, 0.63, 22.023], [0.159, 3.706, 11.902], [2.086, 6.555, 12.131], [10.336, 6.344, 13.646], [0.874, 7.282, 19.897], [9.515, 5.88, 22.019], [9.512, 8.601, 21.832], [4.264, 6.203, 23.833], [5.854, 3.236, 19.68], [7.762, 10.015, 22.319], [6.014, 2.105, 23.404], [8.978, 2.321, 14.329], [2.544, 3.279, 19.641], [6.343, 6.824, 18.668], [2.125, 0.314, 15.105], [2.514, 2.106, 23.403], [4.188, 9.83, 20.143], [2.512, 5.882, 22.018], [0.759, 9.816, 20.173], [4.472, 0.91, 16.387], [2.531, 2.029, 15.918], [7.764, 0.956, 23.839], [9.515, 7.348, 23.413], [0.764, 8.643, 23.789], [6.016, 7.35, 23.415], [0.467, 5.057, 15.996], [7.759, 8.642, 23.79], [5.765, 9.574, 18.107], [4.276, 5.916, 18.13], [9.713, 4.054, 18.025], [1.112, 1.242, 12.158], [0.229, 0.736, 13.984], [0.271, 1.686, 16.736], [2.373, 9.894, 18.055], [5.908, 3.921, 15.569], [1.487, 5.059, 13.998], [5.782, 4.171, 17.88], [5.848, 4.447, 10.872], [8.472, 8.22, 13.325], [4.516, 2.7, 12.815], [2.118, 8.74, 15.944], [6.316, 1.506, 18.684], [7.812, 5.37, 17.996], [2.6, 1.871, 17.981], [2.419, 7.336, 17.75], [4.417, 8.606, 15.407], [4.087, 7.307, 19.834], [0.783, 5.788, 18.159]]}, "structure_after_r2SCAN": {"cell_angstrom": [10.5, 10.5, 29.0], "elements": "O Si O O O O Si O O O Si O O O Si O O Si O Si O Si O O O Si O Si Si O Si Si O O O O Si O O O O O Si O O O O O Si Si Si Si O O O O O O O O Si O O Si Si Si O O Si O Si O O Hf O Hf Hf Hf Hf O Hf O Hf Hf O O Hf O Hf O Hf O Hf O O Hf O O O Hf O Hf O O O O O O O O O O Hf O O O O O O O O O O O Hf Hf Hf O Hf O O Hf O O O O Hf O Hf O Hf O O O Y O O Y O O Eu Y O O O Eu Y O Y O O O O Y", "tags": "01010000100110100100010101110100001000111101111011010101101111101001001111221122122112121211222211111221222112212122211112221221111212111222212111111111111111111111", "positions_angstrom": [[2.121, 7.28, 5.161], [6.381, 8.537, 9.915], [10.264, 1.556, 7.896], [6.16, 1.575, 14.19], [2.691, 8.242, 7.65], [8.355, 8.876, 6.716], [4.831, 10.38, 6.045], [0.05, 10.174, 5.935], [6.078, 9.411, 13.31], [6.27, 8.581, 8.284], [0.687, 0.964, 6.672], [3.05, 8.812, 11.682], [1.395, 2.587, 9.869], [10.127, 7.461, 5.532], [0.712, 7.091, 11.119], [0.096, 8.623, 7.948], [5.405, 4.219, 6.311], [5.359, 5.819, 10.084], [1.073, 3.748, 7.501], [0.381, 2.865, 8.655], [3.674, 9.359, 5.466], [6.868, 4.085, 11.938], [3.021, 3.514, 5.638], [10.253, 5.964, 10.505], [0.8, 4.905, 5.177], [4.11, 6.953, 14.72], [0.879, 2.8, 14.574], [7.568, 1.66, 13.344], [0.868, 6.426, 5.745], [6.134, 4.313, 13.336], [1.425, 3.586, 5.926], [3.498, 0.993, 8.267], [4.831, 1.484, 5.571], [4.603, 10.494, 7.637], [7.516, 9.197, 10.894], [6.742, 6.724, 6.554], [9.913, 8.779, 6.486], [4.023, 2.496, 7.87], [3.287, 0.56, 9.814], [2.426, 3.492, 12.132], [8.256, 0.231, 12.894], [7.809, 4.17, 15.916], [6.857, 8.356, 6.798], [3.968, 6.447, 10.571], [4.39, 6.883, 13.1], [9.626, 3.695, 9.344], [8.158, 4.816, 11.379], [1.055, 6.288, 7.364], [3.397, 7.234, 11.858], [9.604, 4.524, 10.743], [1.317, 7.613, 8.254], [9.883, 7.8, 13.388], [0.813, 2.128, 5.523], [7.211, 10.312, 16.038], [2.126, 0.716, 7.415], [4.162, 0.629, 12.232], [7.137, 2.451, 11.956], [6.137, 9.443, 5.802], [6.467, 6.962, 10.356], [1.517, 7.576, 9.818], [3.859, 10.11, 11.048], [-0.018, 8.283, 11.903], [8.79, 1.333, 18.715], [5.452, 5.758, 6.924], [7.476, 9.298, 12.533], [3.242, 7.932, 6.133], [4.287, 6.706, 6.318], [5.071, 9.316, 10.359], [4.372, 2.923, 6.326], [5.309, 5.519, 8.531], [1.206, 2.637, 11.502], [0.069, 8.802, 14.483], [4.886, 5.903, 15.674], [9.661, 3.34, 15.838], [2.245, 3.204, 21.587], [3.996, 4.618, 22.073], [5.54, 10.19, 15.084], [0.39, 0.508, 18.216], [3.995, 9.865, 22.086], [5.75, 5.73, 21.793], [5.544, 8.269, 19.501], [9.244, 3.2, 21.591], [0.495, 4.616, 22.073], [4.068, 0.489, 18.256], [0.517, 4.367, 19.962], [2.245, 0.478, 21.79], [9.447, 8.276, 19.47], [3.994, 8.491, 23.558], [2.204, 8.327, 19.39], [7.491, 3.243, 23.546], [7.478, -0.037, 17.989], [2.504, 6.675, 14.821], [9.246, 1.949, 23.175], [2.245, 8.452, 21.603], [3.992, 3.246, 23.544], [0.496, 9.864, 22.086], [9.441, 9.52, 17.866], [7.506, 4.04, 19.826], [4.035, 4.402, 19.949], [9.414, 3.014, 19.569], [2.341, 4.372, 17.884], [7.497, 4.616, 22.076], [0.495, 6.05, 23.604], [7.487, 9.27, 19.775], [3.996, 0.807, 23.603], [5.742, 3.206, 21.589], [5.743, 8.453, 21.603], [0.625, 1.887, 19.629], [3.937, 1.91, 19.674], [0.496, 0.806, 23.605], [0.498, 3.244, 23.544], [3.611, 3.122, 14.692], [2.246, 7.197, 23.182], [9.023, 6.765, 18.29], [7.501, 6.05, 23.606], [9.245, 0.473, 21.795], [5.748, 0.478, 21.792], [-0.045, 3.686, 11.841], [1.934, 6.497, 12.072], [10.167, 6.244, 13.491], [0.621, 7.175, 19.694], [9.247, 5.728, 21.788], [9.244, 8.449, 21.602], [3.995, 6.051, 23.602], [5.604, 3.1, 19.49], [7.494, 9.863, 22.088], [5.746, 1.954, 23.174], [8.793, 2.274, 14.184], [2.285, 3.137, 19.424], [6.102, 6.725, 18.481], [1.954, 0.21, 14.948], [2.246, 1.954, 23.172], [3.932, 9.714, 19.927], [2.244, 5.73, 21.788], [0.492, 9.695, 19.951], [4.29, 0.885, 16.203], [2.346, 1.933, 15.731], [7.496, 0.805, 23.608], [9.247, 7.196, 23.182], [0.496, 8.491, 23.558], [5.747, 7.199, 23.184], [0.244, 4.973, 15.83], [7.491, 8.49, 23.56], [5.51, 9.47, 17.89], [4.031, 5.79, 17.957], [9.494, 3.931, 17.837], [0.893, 1.204, 12.103], [0.016, 0.634, 13.929], [-0.008, 1.508, 16.506], [2.131, 9.783, 17.859], [5.703, 3.713, 15.475], [1.33, 4.951, 13.878], [5.557, 4.066, 17.736], [5.655, 4.394, 10.854], [8.298, 8.121, 13.255], [4.372, 2.706, 12.606], [1.926, 8.632, 15.79], [6.074, 1.387, 18.493], [7.574, 5.281, 17.806], [2.348, 1.744, 17.77], [2.184, 7.22, 17.575], [4.244, 8.515, 15.263], [3.839, 7.201, 19.634], [0.539, 5.674, 17.972]]}, "run_times": ["melt and quench of 2 cells with the learned potential PET-MAD, 64 runs (164 atoms): 2,312 to 5,777 s each on 4 vCPUs (AMD EPYC, Intel Xeon).", "r²SCAN relaxation in VASP, 128 runs (164 atoms): 1,114 to 4,416 s each on 16 vCPUs (AMD EPYC, Intel Xeon).", "HSE06 single point in VASP, 4 runs (164 atoms): 1,417 to 2,151 s each on 16 vCPUs (AMD EPYC)."]}